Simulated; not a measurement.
{"formula": "CsCaPmBr6", "space_group": "P-31c", "property": "relaxed structure and formation energy", "method": {"name": "r²SCAN+rVV10", "program": "our DFT code"}, "notes": ["A learned potential took the relaxation's first steps, and DFT finished it. No distortion of lower symmetry was looked for, except any that an order of spins or orbitals brings, so the crystal may be unstable against one.", "The hull is built from a list of measured and predicted phases of these elements, in the same method. Most of those were relaxed by a learned potential and then loosely by DFT, which in a few left the potential's cell as it was.", "The density takes Pm's mass number as 145.", "The formation energy is relative to bcc Cs, fcc Ca, double hcp Pm and solid Br₂.", "Our list of phases has no other structure of this formula, so none was compared.", "Pm is calculated as trivalent, with its 4f electrons held in the core, so their moment and levels are left out. Its PAW file is pslibrary's, regenerated with an added f projector that was set by agreement with VASP.", "Holding 4f in the core leaves false steps in formation energy from one lanthanide to the next. The energy above the hull mostly cancels these steps. A frozen 4f shell overstates the lanthanides' contraction. In our r²SCAN tests against measured cells, insulators' volumes were typically 2% too large with Pr or Nd and 1 to 2% too small with Dy to Tm, against 0.5% too large with Y, La or Lu.", "Promethium has no stable isotope, so this crystal is radioactive.", "The gap in r²SCAN+rVV10 is usually too narrow, but the 4f levels that are left out, above all Pr's and Tb's, can really lie inside a wide gap, and make the real one narrower still."], "values": {"formation_energy_eV_per_atom": -2.173, "energy_above_hull_meV_per_atom": 47, "band_gap_eV": 4.98, "gap_is_direct": false, "least_direct_gap_eV": 4.99, "density_g_per_cm3": 3.62, "volume_Å3_per_atom": 40.59, "magnetic_order_without_4f_moments": "none", "dimensions_of_bonding": 3, "is_polar": false, "nearest_neighbours_Å": {"Pm–Br": 2.87, "Ca–Br": 2.89, "Cs–Br": 3.56}, "neighbours": {"Cs": "6 Br at 3.56 Å [CsBr₆ octahedron]", "Ca": "6 Br at 2.89 Å [CaBr₆ octahedron, angles 82 to 102°]", "Pm": "6 Br at 2.87 Å [PmBr₆ octahedron, angles 82 to 102°]", "Br": "1 Pm at 2.87 Å, 1 Ca at 2.89 Å and 1 Cs at 3.56 Å"}, "lowest_mixture_of_other_formulas": [{"formula": "CsPm2Br7", "space_group": "Pnma", "share_of_atoms": 0.556, "formation_energy_eV_per_atom": -2.179, "structure_is_by_analogy": true}, {"formula": "CsCaBr3", "space_group": "I4/mcm", "share_of_atoms": 0.278, "formation_energy_eV_per_atom": -2.256, "structure_is_by_analogy": true}, {"formula": "CaBr2", "space_group": "R-3m", "share_of_atoms": 0.167, "formation_energy_eV_per_atom": -2.298, "structure_is_from": "Alexandria"}], "energy_above_that_mixture_meV_per_atom": 47}, "structure": {"cell": {"a": 7.541, "c": 14.835}, "sites": [["Cs", "2b", 0, 0, 0], ["Ca", "2c", "1/3", "2/3", 0.25], ["Pm", "2d", "2/3", "1/3", 0.25], ["Br", "12i", 0.0011, 0.3894, 0.6361]], "relaxed_in": "r²SCAN+rVV10", "before_relaxation": {"source": "a calculated one from the Alexandria database", "space_group": "P-31c", "cell": {"a": 7.603, "c": 15.951}, "sites": [["Cs", "2b", 0, 0, 0], ["Ca", "2c", "1/3", "2/3", 0.25], ["Pm", "2d", "2/3", "1/3", 0.25], ["Br", "12i", 0.0028, 0.3812, 0.645]]}}, "notes_on_the_results": {"notes": ["Through its 6 Br, Ca shares edges with 3 Pm. Through its 6 Br, Pm shares edges with 3 Ca. That count leaves out Cs.", "The CaBr₂ in the mixture lies 7 meV per atom below a measured form, which is in space group Pnnm (COD 4031227).", "No moments survive from a start with parallel spins.", "The band gap is indirect, from a point near k = (0.33, 0, 0) to a point near k = (0.22, 0.22, 0.11). At their nearest, the two edges' k-points lie 0.19 Å⁻¹ apart. The least direct gap lies at a point near k = (0.33, 0, 0). Here k is in the reciprocal axes of the conventional cell."], "on_the_method": {"known_error": "On compounds with a large volume per atom in our tests, it missed measured formation enthalpies by 0.06 eV per atom and volumes by 1.7% on average. Its competing phases and elements may have used any of our builds. Put on one zero, their energies agreed within 0.13 meV per atom in nine of ten, but about one magnetic run in fifty ended in another state."}}, "run_times": {"relaxation_and_ground_state": ["The learned potential PET-OMat, first guess at the structure, which DFT may not use (18 atoms): 9 s on 4 vCPUs (Intel Xeon).", "Our DFT code, r²SCAN+rVV10 single point (18 atoms, 18 k-points, spin-polarised): 47 s on 4 vCPUs (Intel Xeon).", "Our DFT code, r²SCAN+rVV10 relaxation, 3 runs (18 atoms): from 8 s (18 k-points, 2 steps) to 22 s (18 k-points, 8 steps) on 16 vCPUs (Intel Xeon), summing to 46 s.", "Our DFT code, r²SCAN+rVV10 single point with band energies, 3 runs (18 atoms, 18 k-points): from 7 s (bands at 11 k-points) to 17 s (bands at 24 k-points) on 16 vCPUs (Intel Xeon), summing to 38 s.", "Together these used 26 vCPU-minutes."]}}